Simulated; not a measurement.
{"material": "RuAl(110) on NiGe(011) (MnP structure)", "family": "metal films on ceramics with which they would react", "design": {"metal": "RuAl(110)", "substrate": "NiGe(011)"}, "interface": "RuAl(110) on NiGe(011) (MnP structure)", "metal_structure": "caesium chloride", "model": "A clean film on a clean face, at 0 K. It is strained to a common cell with at least six of its atoms to a layer, and never to a smaller one or a multiple of that, even where the two lattices match, so it usually meets the face at many different sites. The work of adhesion is the work to part them, or twice the metal's surface energy if that is less. The contact angle follows from it by the Young–Dupré equation.", "method": "r²SCAN+rVV10 with PAW at 450 eV, in the DFT code. The learned potential PET-MAD searched for the face's reconstruction and the film's placing, and DFT relaxed the lowest that it found, with the ceramic's lower half held and the film's outer layers rigid. There is no dipole correction. Each material's crystal and surface energy, and an insulator's band edges, were calculated once beforehand, and aren't among this design's timed runs.", "check_against_measurements": {"summary": "This method failed its check. On 45 pairs that would react, changes in the work of adhesion were 1.3 J/m² from those of liquid drops, mostly read at second hand, where 0.45 was allowed and predicting none gives 0.94. Under half of the large changes had the right sign. The drops' works were divided by 0.78, for temperature. A real drop lies on the products of its reaction, while this film lies on the unreacted crystal. The angle was not scored, and the height and any barrier are unchecked.", "properties": {}}, "warnings": ["The film is perfectly ordered, and none of its elements is let gather at a face. Its contact angle is only formal."], "work_of_adhesion_J_per_m2": 3.04, "work_to_part_J_per_m2": 3.04, "work_to_part_before_sides_relax_J_per_m2": 3.46, "work_to_part_by_PET_MAD_J_per_m2": 2.57, "given_back_as_sides_relax_J_per_m2": {"film": 0.19, "ceramic": 0.23}, "contact_angle_degrees": 83, "metal_surface_energy_J_per_m2": 2.7, "ceramic_surface_energy_mean_of_both_faces_J_per_m2": 1.6, "first_layer_above_highest_ceramic_atom_angstrom": 1.85, "first_layer_to_nearest_ceramic_atom": {"Al–Ge": {"least_angstrom": 2.46, "mean_angstrom": 2.69, "film_atoms": 11, "film_atoms_near_the_least": 8, "near_means_within_angstrom": 0.35}, "Al–Ni": {"least_angstrom": 2.66, "mean_angstrom": 2.94, "film_atoms": 11, "film_atoms_near_the_least": 7, "near_means_within_angstrom": 0.35}, "Ru–Ge": {"least_angstrom": 2.34, "mean_angstrom": 2.51, "film_atoms": 11, "film_atoms_near_the_least": 10, "near_means_within_angstrom": 0.35}, "Ru–Ni": {"least_angstrom": 2.73, "mean_angstrom": 2.87, "film_atoms": 11, "film_atoms_near_the_least": 11, "near_means_within_angstrom": 0.35}}, "in_the_top_angstrom_of_a_cell_of_the_bare_face": "2 Ge and 2 Ni", "area_angstrom2": 142.6, "film_principal_strains": [0.0427, -0.0082], "angle_as_laid_between_film_shortest_in_plane_bond_and_face_shortest_repeat_degrees": 43.6, "k_mesh": [2, 2, 1], "crystals": ["NiGe is indexed in Pnma, with a = 5.301 Å, b = 3.433 Å, c = 5.782 Å, as DFT relaxed it. It started from the Crystallography Open Database's entry 9008935, which PET-MAD relaxed first.", "RuAl is indexed in Pm-3m, with a = 2.977 Å, as DFT relaxed it. It started from the Crystallography Open Database's entry 1527371, which PET-MAD relaxed first."], "structure_relaxed_by_PET_MAD": {"cell_angstrom": [[10.602, 6.724, 0.0], [-10.602, 6.724, 0.0], [0.0, 0.0, 26.8]], "elements": ["Ge", "Ge", "Ge", "Ge", "Ge", "Ge", "Ge", "Ge", "Ni", "Ni", "Ni", "Ni", "Ni", "Ni", "Ni", "Ni", "Ni", "Ni", "Ni", "Ni", "Ni", "Ni", "Ni", "Ni", "Ge", "Ge", "Ge", "Ge", "Ge", "Ge", "Ge", "Ge", "Ge", "Ge", "Ge", "Ge", "Ge", "Ge", "Ge", "Ge", "Ni", "Ni", "Ni", "Ni", "Ni", "Ni", "Ni", "Ni", "Ni", "Ni", "Ni", "Ni", "Ni", "Ni", "Ni", "Ni", "Ge", "Ge", "Ge", "Ge", "Ge", "Ge", "Ge", "Ge", "Ge", "Ge", "Ge", "Ge", "Ge", "Ge", "Ge", "Ge", "Ni", "Ni", "Ni", "Ni", "Ni", "Ni", "Ni", "Ni", "Ni", "Ni", "Ni", "Ni", "Ni", "Ni", "Ni", "Ni", "Ge", "Ge", "Ge", "Ge", "Ge", "Ge", "Ge", "Ge", "Al", "Al", "Al", "Al", "Al", "Al", "Al", "Al", "Al", "Al", "Al", "Ru", "Ru", "Ru", "Ru", "Ru", "Ru", "Ru", "Ru", "Ru", "Ru", "Ru", "Al", "Al", "Al", "Al", "Al", "Al", "Al", "Al", "Al", "Al", "Al", "Ru", "Ru", "Ru", "Ru", "Ru", "Ru", "Ru", "Ru", "Ru", "Ru", "Ru", "Al", "Al", "Al", "Al", "Al", "Al", "Al", "Al", "Al", "Al", "Al", "Ru", "Ru", "Ru", "Ru", "Ru", "Ru", "Ru", "Ru", "Ru", "Ru", "Ru", "Al", "Al", "Al", "Al", "Al", "Al", "Al", "Al", "Al", "Al", "Al", "Ru", "Ru", "Ru", "Ru", "Ru", "Ru", "Ru", "Ru", "Ru", "Ru", "Ru"], "positions_angstrom": [[9.659, 6.198, 5.501], [4.358, 6.198, 5.501], [-6.244, 6.198, 5.501], [-0.943, 6.198, 5.501], [-1.707, 9.56, 5.5], [3.594, 2.836, 5.5], [3.594, 9.56, 5.5], [-1.707, 2.836, 5.5], [-5.33, 8.204, 6.398], [-0.029, 1.479, 6.398], [-0.029, 8.204, 6.398], [5.272, 8.204, 6.398], [-2.621, 11.566, 6.398], [2.68, 4.841, 6.398], [2.68, 11.566, 6.398], [-2.621, 4.841, 6.398], [-0.074, 10.911, 6.594], [5.226, 4.187, 6.594], [-5.375, 4.187, 6.594], [-0.074, 4.187, 6.594], [-2.576, 7.549, 6.593], [-7.877, 7.549, 6.593], [2.724, 7.549, 6.593], [8.025, 7.549, 6.593], [6.301, 6.178, 7.316], [1.0, 6.178, 7.316], [-9.602, 6.178, 7.316], [-4.301, 6.178, 7.316], [-3.65, 9.54, 7.316], [1.65, 2.815, 7.316], [1.65, 9.54, 7.316], [-3.65, 2.815, 7.316], [-1.036, 7.744, 8.42], [-6.336, 7.744, 8.42], [4.265, 7.744, 8.42], [-1.036, 1.02, 8.42], [-1.615, 11.106, 8.421], [3.685, 4.382, 8.421], [3.685, 11.106, 8.421], [-1.615, 4.382, 8.421], [-5.272, 9.715, 9.187], [0.029, 2.991, 9.187], [0.029, 9.715, 9.187], [5.33, 9.715, 9.187], [7.922, 6.353, 9.187], [2.622, 6.353, 9.187], [-7.98, 6.353, 9.187], [-2.679, 6.353, 9.187], [-0.038, 12.563, 9.527], [5.312, 5.802, 9.501], [-5.29, 5.818, 9.51], [-0.029, 5.82, 9.549], [-2.628, 9.171, 9.501], [2.642, 2.45, 9.489], [2.624, 9.155, 9.503], [-2.628, 2.439, 9.522], [-4.188, 7.748, 10.45], [1.088, 1.027, 10.447], [0.992, 7.772, 10.428], [6.362, 7.749, 10.407], [-3.641, 11.117, 10.37], [1.583, 4.408, 10.404], [1.581, 11.139, 10.292], [-3.635, 4.406, 10.33], [-1.096, 9.449, 11.408], [-6.366, 9.408, 11.281], [4.269, 9.363, 11.239], [-1.026, 2.69, 11.373], [8.98, 6.179, 11.393], [3.659, 6.105, 11.278], [-6.914, 6.147, 11.277], [-1.611, 6.145, 11.427], [5.317, 4.691, 12.067], [0.001, 4.738, 12.348], [0.012, 11.472, 12.138], [-5.304, 4.664, 11.982], [-2.682, 8.046, 12.546], [-7.823, 8.062, 12.471], [2.597, 8.09, 12.224], [7.9, 8.128, 12.377], [-0.071, 7.582, 12.645], [-5.348, 7.393, 12.527], [5.12, 7.436, 12.481], [0.026, 0.681, 12.575], [-2.594, 10.81, 12.616], [2.821, 4.131, 12.497], [2.8, 10.83, 12.236], [-2.604, 4.0, 12.47], [-4.515, 9.484, 13.136], [0.997, 2.787, 13.022], [1.063, 9.662, 13.116], [6.042, 9.485, 13.149], [6.947, 6.09, 13.027], [1.731, 6.142, 13.143], [-8.768, 6.019, 13.152], [-3.692, 5.907, 13.127], [0.334, 12.646, 15.134], [-6.354, 15.754, 15.048], [-7.101, 20.047, 15.061], [-2.381, 12.068, 15.119], [-3.197, 16.413, 15.187], [-4.347, 20.747, 15.139], [-0.477, 16.941, 15.103], [-1.433, 21.232, 15.0], [2.415, 17.562, 15.106], [-9.13, 14.998, 15.157], [-5.273, 11.489, 15.07], [-11.143, 16.916, 14.862], [-7.161, 13.266, 14.818], [-8.215, 17.646, 14.914], [-3.247, 9.634, 15.092], [-4.327, 14.056, 14.934], [-5.26, 18.14, 14.802], [-1.439, 14.529, 14.91], [-2.322, 18.822, 15.027], [1.46, 14.994, 14.953], [0.381, 19.38, 15.055], [4.309, 15.792, 14.799], [-9.638, 17.256, 17.037], [-5.762, 13.617, 17.074], [-6.725, 17.883, 17.042], [-12.478, 16.654, 17.162], [-2.878, 14.228, 17.082], [-3.853, 18.503, 17.048], [0.014, 14.805, 17.082], [-0.954, 19.109, 17.186], [2.913, 15.431, 17.076], [-8.636, 12.968, 17.065], [5.766, 16.069, 17.071], [-0.971, 12.379, 17.149], [-7.694, 15.432, 17.117], [1.947, 12.967, 17.118], [-3.85, 11.789, 17.124], [-4.811, 16.08, 17.112], [-5.766, 20.332, 17.121], [-1.883, 16.655, 17.179], [-2.877, 20.942, 17.135], [0.988, 17.241, 17.129], [-10.594, 14.821, 17.126], [3.875, 17.889, 17.102], [0.498, 12.682, 19.195], [-6.248, 15.739, 19.195], [-7.212, 20.018, 19.195], [-2.393, 12.071, 19.195], [-3.357, 16.35, 19.195], [-4.321, 20.629, 19.195], [-0.466, 16.961, 19.195], [-1.429, 21.24, 19.195], [2.426, 17.573, 19.195], [-9.14, 15.127, 19.195], [-5.284, 11.46, 19.195], [-11.067, 16.961, 19.195], [-7.212, 13.294, 19.195], [-8.176, 17.573, 19.195], [-3.357, 9.626, 19.195], [-4.321, 13.905, 19.195], [-5.285, 18.184, 19.195], [-1.43, 14.516, 19.195], [-2.393, 18.795, 19.195], [1.462, 15.127, 19.195], [0.498, 19.407, 19.195], [4.353, 15.739, 19.195], [-9.622, 17.267, 21.3], [-5.766, 13.599, 21.3], [-6.73, 17.878, 21.3], [-12.513, 16.656, 21.3], [-2.875, 14.21, 21.3], [-3.839, 18.49, 21.3], [0.016, 14.822, 21.3], [-0.948, 19.101, 21.3], [2.908, 15.433, 21.3], [-8.658, 12.988, 21.3], [5.799, 16.044, 21.3], [-0.948, 12.376, 21.3], [-7.694, 15.433, 21.3], [1.944, 12.988, 21.3], [-3.839, 11.765, 21.3], [-4.803, 16.044, 21.3], [-5.766, 20.324, 21.3], [-1.911, 16.656, 21.3], [-2.875, 20.935, 21.3], [0.98, 17.267, 21.3], [-10.585, 14.822, 21.3], [3.871, 17.878, 21.3]]}, "structure_relaxed_by_DFT": {"cell_angstrom": [[10.602, 6.724, 0.0], [-10.602, 6.724, 0.0], [0.0, 0.0, 26.8]], "elements": ["Ge", "Ge", "Ge", "Ge", "Ge", "Ge", "Ge", "Ge", "Ni", "Ni", "Ni", "Ni", "Ni", "Ni", "Ni", "Ni", "Ni", "Ni", "Ni", "Ni", "Ni", "Ni", "Ni", "Ni", "Ge", "Ge", "Ge", "Ge", "Ge", "Ge", "Ge", "Ge", "Ge", "Ge", "Ge", "Ge", "Ge", "Ge", "Ge", "Ge", "Ni", "Ni", "Ni", "Ni", "Ni", "Ni", "Ni", "Ni", "Ni", "Ni", "Ni", "Ni", "Ni", "Ni", "Ni", "Ni", "Ge", "Ge", "Ge", "Ge", "Ge", "Ge", "Ge", "Ge", "Ge", "Ge", "Ge", "Ge", "Ge", "Ge", "Ge", "Ge", "Ni", "Ni", "Ni", "Ni", "Ni", "Ni", "Ni", "Ni", "Ni", "Ni", "Ni", "Ni", "Ni", "Ni", "Ni", "Ni", "Ge", "Ge", "Ge", "Ge", "Ge", "Ge", "Ge", "Ge", "Al", "Al", "Al", "Al", "Al", "Al", "Al", "Al", "Al", "Al", "Al", "Ru", "Ru", "Ru", "Ru", "Ru", "Ru", "Ru", "Ru", "Ru", "Ru", "Ru", "Al", "Al", "Al", "Al", "Al", "Al", "Al", "Al", "Al", "Al", "Al", "Ru", "Ru", "Ru", "Ru", "Ru", "Ru", "Ru", "Ru", "Ru", "Ru", "Ru", "Al", "Al", "Al", "Al", "Al", "Al", "Al", "Al", "Al", "Al", "Al", "Ru", "Ru", "Ru", "Ru", "Ru", "Ru", "Ru", "Ru", "Ru", "Ru", "Ru", "Al", "Al", "Al", "Al", "Al", "Al", "Al", "Al", "Al", "Al", "Al", "Ru", "Ru", "Ru", "Ru", "Ru", "Ru", "Ru", "Ru", "Ru", "Ru", "Ru"], "positions_angstrom": [[9.659, 6.198, 5.501], [4.358, 6.198, 5.501], [-6.244, 6.198, 5.501], [-0.943, 6.198, 5.501], [-1.707, 9.56, 5.5], [3.594, 2.836, 5.5], [3.594, 9.56, 5.5], [-1.707, 2.836, 5.5], [-5.33, 8.204, 6.398], [-0.029, 1.479, 6.398], [-0.029, 8.204, 6.398], [5.272, 8.204, 6.398], [-2.621, 11.566, 6.398], [2.68, 4.841, 6.398], [2.68, 11.566, 6.398], [-2.621, 4.841, 6.398], [-0.074, 10.911, 6.594], [5.226, 4.187, 6.594], [-5.375, 4.187, 6.594], [-0.074, 4.187, 6.594], [-2.576, 7.549, 6.593], [-7.877, 7.549, 6.593], [2.724, 7.549, 6.593], [8.025, 7.549, 6.593], [6.301, 6.178, 7.316], [1.0, 6.178, 7.316], [-9.602, 6.178, 7.316], [-4.301, 6.178, 7.316], [-3.65, 9.54, 7.316], [1.65, 2.815, 7.316], [1.65, 9.54, 7.316], [-3.65, 2.815, 7.316], [-1.036, 7.744, 8.42], [-6.336, 7.744, 8.42], [4.265, 7.744, 8.42], [-1.036, 1.02, 8.42], [-1.615, 11.106, 8.421], [3.685, 4.382, 8.421], [3.685, 11.106, 8.421], [-1.615, 4.382, 8.421], [-5.272, 9.715, 9.187], [0.029, 2.991, 9.187], [0.029, 9.715, 9.187], [5.33, 9.715, 9.187], [7.922, 6.353, 9.187], [2.622, 6.353, 9.187], [-7.98, 6.353, 9.187], [-2.679, 6.353, 9.187], [-0.051, 12.555, 9.523], [5.31, 5.796, 9.488], [-5.29, 5.802, 9.503], [-0.037, 5.814, 9.542], [-2.626, 9.156, 9.5], [2.636, 2.434, 9.501], [2.623, 9.142, 9.485], [-2.619, 2.429, 9.505], [-4.212, 7.744, 10.425], [1.064, 1.024, 10.416], [1.0, 7.762, 10.423], [6.361, 7.747, 10.373], [-3.644, 11.111, 10.343], [1.587, 4.407, 10.373], [1.577, 11.137, 10.283], [-3.628, 4.402, 10.318], [-1.068, 9.42, 11.403], [-6.337, 9.38, 11.279], [4.274, 9.34, 11.231], [-1.026, 2.675, 11.378], [8.96, 6.152, 11.401], [3.642, 6.075, 11.283], [-6.924, 6.106, 11.272], [-1.63, 6.128, 11.419], [5.316, 4.682, 12.057], [-0.023, 4.723, 12.322], [-0.011, 11.451, 12.159], [-5.304, 4.645, 11.975], [-2.689, 8.027, 12.469], [-7.87, 8.036, 12.373], [2.595, 8.071, 12.234], [7.882, 8.113, 12.339], [-0.062, 7.533, 12.623], [-5.362, 7.382, 12.496], [5.14, 7.416, 12.432], [0.038, 0.647, 12.541], [-2.616, 10.795, 12.532], [2.794, 4.077, 12.427], [2.795, 10.788, 12.198], [-2.624, 3.991, 12.444], [-4.507, 9.464, 13.108], [0.978, 2.759, 12.989], [1.068, 9.646, 13.111], [6.034, 9.47, 13.131], [6.937, 6.076, 13.014], [1.739, 6.096, 13.122], [-8.764, 5.977, 13.126], [-3.724, 5.892, 13.126], [0.351, 12.66, 15.114], [-6.352, 15.737, 15.015], [-7.083, 20.039, 15.016], [-2.362, 12.087, 15.096], [-3.175, 16.381, 15.148], [-4.341, 20.761, 15.106], [-0.458, 16.887, 15.074], [-1.423, 21.235, 14.938], [2.423, 17.558, 15.063], [-9.107, 14.966, 15.127], [-5.254, 11.47, 15.039], [-11.162, 16.942, 14.82], [-7.158, 13.256, 14.792], [-8.185, 17.636, 14.9], [-3.207, 9.649, 15.041], [-4.352, 14.013, 14.939], [-5.244, 18.107, 14.812], [-1.435, 14.496, 14.853], [-2.238, 18.777, 14.93], [1.498, 15.02, 14.944], [0.362, 19.366, 15.025], [4.325, 15.78, 14.772], [-9.629, 17.252, 17.005], [-5.76, 13.604, 17.055], [-6.706, 17.872, 17.02], [-12.458, 16.646, 17.133], [-2.852, 14.216, 17.045], [-3.822, 18.493, 17.0], [0.017, 14.798, 17.038], [-0.952, 19.102, 17.157], [2.934, 15.427, 17.053], [-8.624, 12.959, 17.035], [5.784, 16.056, 17.035], [-0.953, 12.369, 17.116], [-7.685, 15.432, 17.077], [1.963, 12.966, 17.057], [-3.833, 11.774, 17.071], [-4.792, 16.061, 17.054], [-5.748, 20.312, 17.073], [-1.87, 16.651, 17.13], [-2.852, 20.936, 17.059], [1.0, 17.237, 17.069], [-10.584, 14.811, 17.066], [3.89, 17.879, 17.046], [0.513, 12.678, 19.14], [-6.234, 15.734, 19.14], [-7.198, 20.014, 19.14], [-2.379, 12.067, 19.14], [-3.342, 16.346, 19.14], [-4.306, 20.625, 19.14], [-0.451, 16.957, 19.14], [-1.415, 21.236, 19.14], [2.44, 17.568, 19.14], [-9.125, 15.123, 19.14], [-5.27, 11.455, 19.14], [-11.053, 16.957, 19.14], [-7.198, 13.289, 19.14], [-8.161, 17.568, 19.14], [-3.342, 9.621, 19.14], [-4.306, 13.901, 19.14], [-5.27, 18.18, 19.14], [-1.415, 14.512, 19.14], [-2.379, 18.791, 19.14], [1.476, 15.123, 19.14], [0.513, 19.402, 19.14], [4.368, 15.734, 19.14], [-9.607, 17.263, 21.245], [-5.752, 13.595, 21.245], [-6.716, 17.874, 21.245], [-12.498, 16.652, 21.245], [-2.861, 14.206, 21.245], [-3.824, 18.485, 21.245], [0.031, 14.818, 21.245], [-0.933, 19.097, 21.245], [2.922, 15.429, 21.245], [-8.643, 12.984, 21.245], [5.813, 16.04, 21.245], [-0.933, 12.372, 21.246], [-7.68, 15.429, 21.246], [1.958, 12.984, 21.246], [-3.824, 11.761, 21.246], [-4.788, 16.04, 21.246], [-5.752, 20.319, 21.246], [-1.897, 16.652, 21.246], [-2.861, 20.931, 21.246], [0.994, 17.263, 21.246], [-10.571, 14.818, 21.246], [3.886, 17.874, 21.246]]}, "notes_on_the_results": {"warnings": ["By PET-MAD's energies of known phases, these two would react, by 0.03 eV an atom. This is their contact before any new phase has grown."]}, "run_times": ["search of a film's placings with PET-MAD (184 atoms): 145 s on 16 vCPUs (Intel Xeon).", "r²SCAN+rVV10 relaxation of a slab, 5 runs (88 to 184 atoms): 51 to 465 s each on 16 vCPUs (AMD EPYC, Intel Xeon)."]}